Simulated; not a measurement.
{"formula": "Mg8Ga2Ge", "space_group": "C2/m", "property": "electric field gradients and quadrupole couplings", "method": {"name": "r²SCAN", "program": "dft", "known_error": "In our tests on 74 crystals, 83 quadrupole couplings of various elements lay typically 10% from the measured ones, and within 25% four times in five, though small ones can be far off."}, "notes": ["The gradients are for atoms at rest. Vzz is the tensor's principal value of largest size. A coupling is the size of eQVzz/h, for the isotope's tabulated quadrupole moment Q (Stone, IAEA, INDC(NDS)-0833, 2021). A site's number counts its element's sites in the structure's order."], "caution": "Some of these results are doubtful; see the notes after them.", "structure": {"cell": {"a": 17.419, "b": 4.472, "c": 6.165, "beta": 106.94}, "sites": [["Mg", "4i", 0.0947, 0, 0.4492], ["Mg", "4i", 0.1604, 0, 0.9742], ["Mg", "4i", 0.2788, 0, 0.6825], ["Mg", "4i", 0.4706, 0, 0.2271], ["Ga", "4i", 0.3215, 0, 0.29], ["Ge", "2a", 0, 0, 0]], "relaxed_in": "r²SCAN", "starting_structure": "a calculated one from the Alexandria database"}, "values": {"sites": {"Mg1": {"Vzz_1e21_V_per_m2": 0.9, "asymmetry": 0.92, "isotope": "25Mg", "quadrupole_coupling_size_MHz": 4.31, "highest_NQR_line_MHz": 1.16}, "Mg2": {"Vzz_1e21_V_per_m2": 0.09, "asymmetry": 0.46, "isotope": "25Mg", "quadrupole_coupling_size_MHz": 0.432, "highest_NQR_line_MHz": 0.125}, "Mg3": {"Vzz_1e21_V_per_m2": 1.22, "asymmetry": 0.27, "isotope": "25Mg", "quadrupole_coupling_size_MHz": 5.86, "highest_NQR_line_MHz": 1.74}, "Mg4": {"Vzz_1e21_V_per_m2": 0.94, "asymmetry": 0.07, "isotope": "25Mg", "quadrupole_coupling_size_MHz": 4.54, "highest_NQR_line_MHz": 1.36}, "Ga": {"Vzz_1e21_V_per_m2": 4.88, "asymmetry": 0.34, "Vzz_axis": "at 67° to its shortest bond (to Mg)", "isotope": "69Ga", "quadrupole_coupling_size_MHz": 20.2, "highest_NQR_line_MHz": 10.3}, "Ge": {"Vzz_1e21_V_per_m2": -4.41, "asymmetry": 0.8, "isotope": "73Ge", "quadrupole_coupling_size_MHz": 20.9, "highest_NQR_line_MHz": 3.29}}}, "ground_state": {"method": "r²SCAN", "program": "dft", "energy_above_hull_meV_per_atom": 70, "magnetic_order": "none"}, "notes_on_the_results": {"notes": ["By Löwdin's projections, Ga's p orbital along the axis of Vzz holds 1.26 electrons, and the two across it 1.36 each on average. These counts move charge from anions to cations, so they compare only between sites with like neighbours, and to about 0.03 electron. In our tests an imbalance of under 0.2 electron followed the gradient poorly.", "At Mg1, Mg2, Mg3, Mg4 and Ge, a coarser mesh of k-points may change the gradient by up to a quarter, or by 0.04 × 10²¹ V/m² where it is small.", "Where the asymmetry is near 1, Vzz's sign and axis say little."]}, "run_times": {"this_property": ["r²SCAN single point with electric field gradients, 2 runs (11 atoms): 9 s (405 k-points) and 19 s (972 k-points) on 16 vCPUs (AMD EPYC).", "r²SCAN single point (11 atoms, 405 k-points): 12 s on 16 vCPUs (AMD EPYC).", "Together these used 11 vCPU-minutes."]}}